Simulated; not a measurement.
{"formula": "Ca2SiO3Cl2", "space_group": "I4/m", "property": "large polarons", "method": {"name": "r²SCAN, by Fröhlich's model and Feynman's solution of it, from the band masses, the Born charges and the vibrations at Γ", "program": "dft", "known_error": "In our tests on six simple semiconductors and halides, the electrons' coupling lay within 20% of the value that follows from measurements in five (listed by Devreese, arXiv:cond-mat/0004497) and was half of it in CuCl (whose measured phonon we took from memory), and holes, edges of d or f bands and compounds of Pb, Bi or Po weren't tested."}, "notes": ["Masses are in electron masses, at the polar phonons' energy from each band edge, and α is the Fröhlich coupling. The model leaves out short-range forces, which can trap a carrier whatever its α.", "Here k is in the reciprocal vectors of the cell that is given.", "The remaining notes are on the crystal's structure and ground state.", "A measured crystal that otherwise matches it is reported with a distortion to a lower symmetry, which the calculated one lacks.", "The gap in r²SCAN is typically 20 to 30% too narrow, by our tests."], "caution": "Some of these results are doubtful; see the notes after them.", "structure": {"cell": {"a": 10.701, "c": 9.355}, "sites": [["Ca", "16i", 0.0805, 0.2522, 0.2349], ["Si", "8h", 0.312, 0.3969, 0], ["O", "8h", 0.3274, 0.5502, 0], ["O", "16i", 0.1369, 0.7501, 0.3491], ["Cl", "4d", 0, 0.5, 0.25], ["Cl", "4e", 0, 0, 0.2126], ["Cl", "8h", 0.0803, 0.7423, 0]], "relaxed_in": "r²SCAN", "starting_structure": "a measured one from the Crystallography Open Database"}, "values": {"electron_frohlich_coupling": 2.95, "electron_polaron_binding_meV": 142, "electron_polaron_mass_m_e": 0.9, "hole_frohlich_coupling": 9.49, "hole_polaron_binding_meV": null, "hole_polaron_mass_m_e": null, "mean_longitudinal_polar_phonon_meV": 46}, "ground_state": {"method": "r²SCAN", "program": "dft", "energy_above_hull_meV_per_atom": 0, "magnetic_order": "none"}, "notes_on_the_results": {"notes": ["ε∞ is 2.95 and ε₀ is 9.72, and 1/ε∞ − 1/ε₀, as a mean over directions, is 0.236. The longitudinal polar modes that screen most lie between 20 and 129 meV. One mean stands for them only roughly.", "Electrons, at Γ: the conductivity mass is 0.49, and α uses ⟨√m⟩² = 0.49. Summed over the polar modes, α is 2.95, and with a mean phonon of 46 meV the length √(ħ/2mω) is 13.0 Å. The polaron is bound by 142 meV, and its mass is 0.90.", "Holes, at the zone-boundary point k = (1, 0, 0): the conductivity mass is 4.8, and α uses ⟨√m⟩² = 5.0. Summed over the polar modes, α is 9.49, and with a mean phonon of 46 meV the length √(ħ/2mω) is 4.1 Å. The polaron is bound by 575 meV, and its mass is 470. The polaron's binding and mass count as no value, since so strongly coupled a carrier may well trap itself and hop, which a large polaron's model doesn't describe.", "The remaining notes are on the crystal's structure and ground state.", "The crystal's relaxation began in space group I4 with 32 atoms in the primitive cell, and ended within 0.03 Å of the higher symmetry of space group I4/m."]}, "run_times": {"this_property": ["r²SCAN DFPT Γ-point phonons, permittivity and Born charges with their ground state (32 atoms, 3×3×3 k-mesh, further k-points of its own for the field's response): 45 s on 16 vCPUs (AMD EPYC).", "r²SCAN single point with band energies, 2 runs (32 atoms, 3×3×3 k-mesh, bands at 49 k-points): 16 to 25 s each on 16 vCPUs.", "Together these used 23 vCPU-minutes."]}}